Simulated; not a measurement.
{"step": "SiHF3* → SiF3* + H*", "face": "Mo(110)", "about": "Part of a network of reactions for the thermal atomic layer deposition of Mo on itself. The slab was cut from the crystal at rev-vdW-DF2's lattice (a = 3.149 Å), and is 6.7 Å thick, with its lowest 50% of atoms held. In rev-vdW-DF2's tests of this slab with Cl, CO and an adatom, a finer k-mesh than the energies' moved an energy of adsorption by up to 0.03 eV (1.5%), a wider cell (where the site was the same) by 0.02 eV (0.8%), and more held layers by 0.02 eV (0.9%), where the percentages are of those energies' mean size. ", "method": "Plane-wave PAW DFT in our DFT code. rev-vdW-DF2 made the structures and vibrations, from starts that learned potentials proposed, and r²SCAN+rVV10, optB88-vdW and RPBE are single points on those structures. optB88-vdW is close kin to rev-vdW-DF2, so their agreement shows little, and RPBE has no dispersion, so it binds large fragments too weakly. A star marks what is adsorbed. Each fragment is alone in its cell on a clean face, where a film that grows is crowded and rough. Energies are electronic, with no zero-point energy unless they say so. The slab is Mo64, with its lowest 32 atoms held, in a cell of 1.12 nm² by 27.5 Å, with a dipole correction. Its k-mesh is 2×2 shifted for structures and 3×3 for energies, which are extrapolated from a Gaussian smearing of 0.2 eV. Each energy had a search for lower electronic states. rev-vdW-DF2's also tested for a magnet, and the other methods have spin only where it found one. Wavenumbers are with the slab held still, so by the reduced mass the stretch of a bond to one of its atoms is too low, by up to about half where that atom is much the lighter. Reactants and products are each at their lowest found, and apart, from runs that aren't among those timed here. For a metal complex that any cycle doses, a whole silane, H2, O2, O3 and N2O, that is only among the forms in which it lands from the gas. Free molecules and solids were relaxed in rev-vdW-DF2 too, in cells and meshes of their own, and each method has one cutoff for them and the slab. Atoms count as bonded within 1.22 times the sum of their covalent radii plus 0.1 Å, and hollows of different stacking aren't told apart.", "search": "The learned potential PET-MAD began 36 scans and 80 guesses with the bonds half made, and refined the lowest, which it also tried at 24 other places. Another learned potential climbed from 32 copies of the lowest tops. DFT tried 4 of the lowest paths, and a lower one may exist. Moves between sites and conformers are taken to be faster than the step. One calculator jumped between all these structures, which is the likely cause of any warning on its trajectory's energy.", "known_errors": ["Against 15 barriers of small molecules on Ru, Rh, Ir and NiAl, derived from measurements (three are those of functionals that match molecular beams, one of them RPBE), the mean absolute error was 0.41 eV (46% of the mean size) in rev-vdW-DF2, 0.50 (55%) in r²SCAN+rVV10, 0.35 (39%) in optB88-vdW and 0.16 (18%) in RPBE. On average rev-vdW-DF2 put the 7 from the gas 0.56 eV (77%) too low, the 5 splittings on the surface 0.29 eV (31%) too low and the 3 recombinations 0.28 eV (22%) too high. In rev-vdW-DF2, 29 differences between them of over 0.2 eV (0.87 on average) were 58% off, and 86% had the right sign. So rev-vdW-DF2 missed our pass mark (0.2 eV and 25%, with differences under 50% off and 85% right in sign). RPBE met it. Trends between faces are barely tested. No measured case had a halogen, a precursor or a large ligand, or was on Mo or a silicide.", "A random 162 steps were searched again on PET-MAD alone, about three times as hard and from another seed. In rev-vdW-DF2 its top was over 0.1 eV lower (about 14% of a typical barrier) in 24, and that much higher in 11. Only 10 of the lower ones were converged saddles that lead to the products, and those were at most 0.5 eV lower.", "As a test of the program alone, VASP made r²SCAN+rVV10 single points on the same structures for 1099 steps of smaller fragments without spin. Its barriers differed from our DFT code's by a mean 0.004 eV (0.6% of their mean size), and by at most 0.03."], "outcome": "On the lowest proposed path DFT found no saddle, and its start relaxed straight to the products. The top is no stationary point: DFT relaxed it with its reacting coordinates held where PET-MAD's path was highest, and with springs on any other bond within the adsorbate that was about to part. Its distances from the slab were held too, as a first relaxation slid away from that point or was otherwise unsound.", "reaction_energy_eV": {"rev-vdW-DF2": -1.62, "r²SCAN+rVV10": -1.79, "optB88-vdW": -1.52, "RPBE": -1.31, "range": "0.48 eV, 31% of their mean size (0.27 eV without RPBE)", "signs": "agree"}, "in_rev-vdW-DF2": {"apart": {"SiHF3*": "no bond to the slab", "SiF3*": "F to 1 Mo (×2); Si to 3 Mo", "H*": "H to 3 Mo"}, "along_the_path": {"top": {"eV_against_the_top_on_the_structures_mesh": 0.0, "parting_Si2–H3_Å": 1.46, "bonded": "no bond to the slab"}, "after": {"eV_against_the_top_on_the_structures_mesh": -1.64, "parting_Si2–H3_Å": 2.69, "bonded": "F to 1 Mo (×2); Si to 3 Mo; H to 3 Mo"}}, "at_the_top": {"bonds_to_the_slab_Å": "none, and the nearest contact is 2.96 Å", "own_bonds_Å": {"F1–Si2": 1.58, "Si2–H3": 1.46, "Si2–F4": 1.59, "Si2–F5": 1.58}, "bader_charge_e": -0.06, "bader_charges_e": {"F1": -0.84, "Si2": 3.15, "H3": -0.67, "F4": -0.85, "F5": -0.84}, "work_function_eV": {"clean": 4.84, "with_it": 5.1}, "largest_move_of_a_slab_atom_Å": 0.01, "wavenumbers_cm-1": "44i 29i 13i 10 22 29 285 288 399 761 776 806 943 951 2275", "structure_Å": "F1 0.00 0.00 4.39; Si2 0.00 1.55 4.07; H3 0.72 1.83 2.83; F4 -1.51 2.04 3.96; F5 0.67 2.32 5.28"}}, "notes": ["SiHF3* is taken as it lands from the gas, with no full bond from its Si to the slab. A form with one may be much lower, and may be the one in which it lands on another face.", "In RPBE the reactant lies above the free molecule at this structure, so that method's rates here mean little.", "In RPBE the top lies below the reactants or the products, so the barrier is only the rise to the higher of those."], "doubts": ["Some of these results are doubtful; see the notes after them."], "notes_on_the_results": {"doubts": ["On PET-MAD the molecule broke as it landed in 23 of 56 tries, so it probably also has a faster way to split than this one."]}, "run_times": ["a search for a fragment's poses with the learned potential PET-MAD (69 atoms): 163 s on 16 vCPUs (AMD EPYC).", "a search for a step's saddles with the learned potential PET-MAD (69 atoms): 1,431 s on 16 vCPUs (AMD EPYC).", "rev-vdW-DF2 search for a saddle and its ends in our DFT code, with the learned potential PET-MAD choosing the steps, 2 runs (69 atoms): 893 to 3,809 s each on 16 vCPUs (AMD EPYC, Intel Xeon).", "rev-vdW-DF2 relaxation of a slab in our DFT code (64 atoms): 29 s on 16 vCPUs (AMD EPYC).", "rev-vdW-DF2 single point on a slab in our DFT code, with a search for lower electronic states, 3 runs (64 to 69 atoms): 26 to 466 s each on 16 vCPUs (AMD EPYC, Intel Xeon).", "r²SCAN+rVV10 single point on a slab in our DFT code, with a search for lower electronic states, 2 runs (64 to 69 atoms): 127 to 130 s each on 16 vCPUs (AMD EPYC).", "optB88-vdW single point on a slab in our DFT code, with a search for lower electronic states, 2 runs (64 to 69 atoms): 62 to 89 s each on 16 vCPUs (AMD EPYC, Intel Xeon).", "RPBE single point on a slab in our DFT code, with a search for lower electronic states, 2 runs (64 to 69 atoms): 35 to 80 s each on 16 vCPUs (AMD EPYC, Intel Xeon).", "searches for saddles and their ends with a learned potential, and not DFT (69 atoms): 7 s on one shared H100.", "rev-vdW-DF2 relaxation of a held top in our DFT code, with the learned potential PET-MAD choosing the steps (69 atoms): 110 s on 16 vCPUs (AMD EPYC).", "rev-vdW-DF2 force constants of an adsorbate by finite differences in our DFT code (69 atoms): 959 s on 16 vCPUs (Intel Xeon)."]}